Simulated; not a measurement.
{"formula": "Rb4TlF5", "space_group": "I4", "property": "refractive index and optical absorption", "method": {"name": "r²SCAN with spin–orbit coupling, by independent particles, with the shift that would give HSE06's gap without the coupling, and without excitons, local fields or phonons", "program": "dft", "known_error": "In our tests it missed 15 measured gaps of compounds of Tl, Pb or Bi by 0.4 eV on average, mostly too low, and eight refractive indices were 4% too high."}, "notes": ["Each transition is smeared by 0.1 eV, which limits how well an onset is placed.", "In our tests on five halides of Tl or Pb, HSE06's gap with the coupling was 0.4 to 1.0 eV narrower than the measured one.", "The remaining notes are on the crystal's structure and ground state.", "Without spin–orbit coupling, the gap in r²SCAN of a halide of Tl or Pb is typically about 10% too narrow.", "With spin–orbit coupling a gap in r²SCAN is usually too narrow, so it needn't be nearer the real one than the gap without."], "values": {"refractive_index_at_long_wavelengths": 1.57, "electronic_permittivity": 2.46, "refractive_index_at_589_nm": 1.59, "birefringence_at_long_wavelengths": 0.005, "birefringence_at_589_nm": 0.007, "abbe_number": 38, "onset_of_direct_absorption_at_1_per_μm_eV": 5.44, "onset_above_band_gap_eV": 0.03, "onset_of_direct_absorption_at_10_per_μm_eV": 5.44, "direct_absorption_at_589_nm_per_μm": 0, "efficiency_of_an_ideal_solar_cell_0.5_μm_thick_by_direct_absorption_percent": 0.0}, "structure": {"cell": {"a": 8.848, "c": 5.681}, "sites": [["Rb", "8c", 0.1006, 0.2983, 0], ["Tl", "2a", 0, 0, 0.5158], ["F", "2a", 0, 0, 0.0904], ["F", "8c", 0.0983, 0.2992, 0.497]], "relaxed_in": "r²SCAN", "starting_structure": "a calculated one from the Open Quantum Materials Database"}, "ground_state": {"method": "r²SCAN", "program": "dft", "energy_above_hull_meV_per_atom": 6, "magnetic_order": "none"}, "notes_on_the_results": {"notes": ["Every transition is moved up by 0.76 eV, which without the coupling would make the least direct gap 5.91 eV, as in HSE06. The coupling narrows r²SCAN's least direct gap by 0.47 eV, to 4.68 eV, which the shift makes 5.44 eV. It narrows r²SCAN's band gap by 0.35 eV, and the same change turns the 5.76 eV in HSE06 into 5.41 eV.", "Up to 12 eV, the mean ε₂, smoothed by 0.1 eV, has 6 peaks, of which the lowest in energy and the most prominent are 1.5 at 5.6 eV, 2.1 at 7.3 eV, 1.6 at 8.2 eV and 1.6 at 11.0 eV.", "Without the coupling, by the same functional and shift, absorption would reach 1 per μm at 5.91 eV, which is 0.15 eV above its band gap of 5.76 eV; the index at 589 nm would be 1.58; the Abbe number would be 41.0; a film's efficiency would be 0.0%."]}, "run_times": {"this_property": ["r²SCAN single point (10 atoms, 45 k-points): 13 s on 4 vCPUs (Intel Xeon).", "HSE06 single point with band energies (10 atoms, 45 k-points, bands at 4 k-points): 14 s on 16 vCPUs (Intel Xeon).", "r²SCAN+SOC single point with band energies (10 atoms, 45 k-points, with a search for the band edges over many further k-points): 11 s on 16 vCPUs (AMD EPYC).", "r²SCAN+SOC single point with independent-particle optics (10 atoms, 81 k-points, 5,184-point k-mesh for the optics, 170 bands): 6.0 min on 16 vCPUs (AMD EPYC).", "r²SCAN single point with independent-particle optics (10 atoms, 81 k-points, 5,184-point k-mesh for the optics, 85 bands): 79 s on 16 vCPUs (AMD EPYC).", "r²SCAN single point with independent-particle optics (10 atoms, 96 k-points, 48-point k-mesh for the optics, 85 bands, k·p interpolation between the k-points): 37 s on 4 vCPUs (Intel Xeon).", "Together these used 2.1 vCPU-hours."]}}